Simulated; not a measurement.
{"formula": "CaIn5S8", "space_group": "F-43m", "property": "orbital make-up of the electronic states", "method": {"name": "r²SCAN+rVV10, with Löwdin's projections of the states", "program": "our DFT code", "known_error": "In our tests on 61 crystals, our DFT code and VASP agreed within 0.05 eV on a centre and 1 point on a share nine times in ten, but another choice of orbitals often changes a share by 10 to 60% of itself, and typically moves a centre by 0.1 eV, or by 0.3 for an early metal's d and 0.7 for a metal's p."}, "notes": ["Our DFT code projects the states on free atoms' orbitals, made orthogonal by Löwdin's method, and our own script averages over energy, so counts and shares are approximate.", "A shell's centre is the mean energy of the middle 80% of its filled states, over all its element's atoms, and its marks are the means around their 10% and 90% points. Its count includes its share of the bonds, so a formally empty shell has one too.", "Energies are from the Fermi level, and states are counted down to −17 eV. A shell may have gaps between its marks, so its centre is a mean and needn't be a level. Weight in a distant band can pull a mark far out, and the centre too.", "Densities of states are of both spins, and are converged to about 5%, except beside narrow peaks and in dips. Those at the Fermi level are averaged over about 0.1 eV, so beside a steep edge they take in its tail.", "The rest of the states lies in shells that aren't named, such as most elements' outer s, or in no orbital, as between the atoms. Most metals' empty p shells aren't projected on, so their neighbours' counts and shares take in part of that weight.", "The empty d shell of Ca is projected on for the shares, and not for the counts.", "The d shell of Ca is wide enough to take in part of the neighbours' states, so its weight at the Fermi level can be too high.", "These states are calculated without spin–orbit coupling, which would split In 5p."], "structure": {"cell": {"a": 11.074}, "sites": [["Ca", "4a", 0, 0, 0], ["In", "4c", 0.25, 0.25, 0.25], ["In", "16e", 0.6266, 0.6266, 0.6266], ["S", "16e", 0.3848, 0.3848, 0.3848], ["S", "16e", 0.8625, 0.8625, 0.8625]], "relaxed_in": "r²SCAN+rVV10", "starting_structure": "a calculated one from the Alexandria database"}, "values": {"filled_shells": {"In 5s": {"electrons_per_atom": 1.0, "centre_eV": -7.49, "lower_mark_eV": -13.6, "upper_mark_eV": -3.2}, "In 5p": {"electrons_per_atom": 1.5, "centre_eV": null, "lower_mark_eV": null, "upper_mark_eV": -3.6}, "S 3p": {"electrons_per_atom": 4.7, "centre_eV": -4.25, "lower_mark_eV": -6.9, "upper_mark_eV": -2.8}}, "states_at_the_fermi_level_per_eV_per_atom": 0.21, "mean_states_per_eV_per_atom_in_ranges_from_the_fermi_level": {"−1.5 to 0 eV": 0.048, "−0.3 to 0 eV": 0.15, "0 to 0.3 eV": 0.26, "0 to 1.5 eV": 0.43}, "shares_at_the_fermi_level_percent": {"In 5s": 40, "S 3p": 29, "In 5p": 14, "Ca 3d": 3, "the rest": 13}, "states_at_the_fermi_level_per_eV_per_atom_of_its_element": {"Ca 3d": 0.096, "In 5s": 0.24, "In 5p": 0.084, "S 3p": 0.11}}, "ground_state": {"method": "r²SCAN+rVV10", "program": "our DFT code", "energy_above_hull_meV_per_atom": 73, "magnetic_order": "none"}, "notes_on_the_results": {"notes": ["Part of In 5p lies far down, among the s bands, which pull its lower mark down to −14.6 eV, and can pull its centre too, which comes out at −7.61 eV, so neither is given as a value.", "Within 1.5 eV of the Fermi level the density of states, per eV and atom and averaged over about 0.1 eV, is highest (0.57) at +0.90 eV. It stays above half of that from +0.23 to +1.48 eV. Unaveraged, it is under 0.002, as in a gap or a very light band, from about −2.54 to −1.49 eV.", "The remaining notes are on the crystal's structure and ground state.", "The ground state's Fermi level lies about 1.6 eV above a gap of about 0.9 eV, with 1 electron between them for every 14 atoms."]}, "run_times": {"this_property": ["Our DFT code, r²SCAN+rVV10 single point with density of states, 2 runs (14 atoms, 6×6×6 k-mesh, 11×11×11 k-mesh for the density of states): 26 to 27 s each on 16 vCPUs (AMD EPYC).", "Of these, the runs added for the analysis of the shells (methods run: r²SCAN+rVV10) used 7.2 vCPU-minutes.", "Of these, the runs added for the analysis of the Fermi level (methods run: r²SCAN+rVV10) used 6.9 vCPU-minutes.", "A calculation may also rest on runs that weren't added for it."]}}